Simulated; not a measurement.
{"formula": "ZrCoZn2", "space_group": "Pmmn", "property": "altermagnetism and spin splitting", "method": {"name": "r²SCAN", "program": "dft", "known_error": "Its classing of a given order agreed with a second analysis for all 137 antiferromagnets in our tests, so it is as sure as the calculated order and structure."}, "notes": ["In the calculated order, spins are opposed in half of the Co–Co pairs at 4.12 Å and in 3/4 at 4.25 Å. The real crystal's pattern can be another.", "The remaining notes are on the crystal's structure and ground state.", "r²SCAN puts the magnetic metals Cr, Fe and Co too low in energy beside many of their compounds, so one that has been made can seem unstable, most of all where that element is among its competing phases.", "r²SCAN can give a metal moments that are too large, or that the real one lacks, and can choose the wrong order."], "caution": "The crystal's structure or ground state is in some doubt; see the notes after the results.", "values": {"is_altermagnet": false, "largest_spin_moment_within_a_sphere_μB": 1.22}, "structure": {"origin_choice": 2, "cell": {"a": 4.117, "b": 5.364, "c": 5.516}, "sites": [["Zr", "2a", 0.25, 0.25, 0.0799], ["Co", "2b", 0.25, 0.75, 0.2329], ["Zn", "4e", 0.25, 0.0045, 0.627]], "relaxed_in": "r²SCAN", "starting_structure": "a calculated one from the Alexandria database"}, "ground_state": {"method": "r²SCAN", "program": "dft", "energy_above_hull_meV_per_atom": 71, "magnetic_order": "antiferromagnetic"}, "notes_on_the_results": {"notes": ["It isn't an altermagnet, since a translation takes one spin's atoms to the other's, which makes the two spins' bands the same at every k-point. None of the orders that were searched is one.", "The remaining notes are on the crystal's structure and ground state.", "In its magnetic order, a distortion shifts atoms by up to 0.01 Å, which is averaged out in the structure that is given."]}}